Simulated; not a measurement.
{"formula": "TiPdAl", "space_group": "P6_3/mmc", "property": "magnetic ground state among collinear orders", "method": {"name": "r²SCAN", "program": "dft", "known_error": "On metals with no moment on V to Ni or in an f shell in our tests, it told rightly whether a magnet has a net moment or is an antiferromagnet in 4 of 7, gave moments to 7 of 18 that have no magnetic order, and made weak magnets' moments several times too large. Its competing phases and elements may have used any of our builds. Put on one zero, their energies agreed within 0.13 meV per atom in nine of ten, but about one magnetic run in fifty ended in another state."}, "notes": ["The moments are spins alone, and a site's is that within a sphere whose radius is about 0.4 of its atom's shortest bond."], "caution": "Some of these results are doubtful; see the notes after them.", "values": {"magnetic_order": "antiferromagnetic", "kind_of_order_is_decided_in_this_method": true, "net_moment_μB_per_formula_unit": 0.0, "site_moments_μB": {"Ti": [0.45, -0.45], "Pd": [0.05, -0.05, 0.0]}, "list_of_orders": [{"order": "spins opposed in half of the Ti–Ti pairs at 2.75 Å and none at 4.41 Å", "energy_meV_per_magnetic_atom": -2.7}, {"order": "the ground state's order (spins opposed in half of the Ti–Ti pairs at 2.75 Å and 1/3 at 4.41 Å)", "energy_meV_per_magnetic_atom": -2.3}, {"order": "spins opposed in half of the Ti–Ti pairs at 2.75 Å and 2/3 at 4.41 Å", "energy_meV_per_magnetic_atom": -2.0}, {"order": "parallel spins (0.6 μB on Ti)", "energy_meV_per_magnetic_atom": 0}]}, "structure": {"cell": {"a": 4.425, "c": 5.429}, "sites": [["Ti", "2a", 0, 0, 0], ["Pd", "2c", "1/3", "2/3", 0.25], ["Al", "2d", "1/3", "2/3", 0.75]], "relaxed_in": "r²SCAN", "starting_structure": "a calculated one, made by putting other elements into a structure from the Materials Project or the Crystallography Open Database and relaxing it with the learned potential PET-OMat"}, "ground_state": {"method": "r²SCAN", "program": "dft", "energy_above_hull_meV_per_atom": 0}, "notes_on_the_results": {"notes": ["By their coarse meshes of k-points, the list's energies can be several meV off.", "Spins are opposed in half of the Ti–Ti pairs at 2.71 Å. DFT often gives a metal weak moments that the real one lacks, so this one's may not be real.", "This is the lowest state found from eight collinear starts. The list's distances and energies, per Ti, are from rougher runs with fewer k-points, on the structure relaxed from parallel spins. With the two compared states relaxed and with the full k-points, this state lies 15.3 meV per Ti below parallel spins. The order that is lowest in the list ends 0.3 meV per Ti above this one. The list leaves out further states, from +7.2 up.", "In its magnetic order, a distortion shifts atoms by up to 0.03 Å, which is averaged out in the structure that is given."]}}